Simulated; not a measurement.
{"material": "amorphous Si₆₈Mg₃₂ oxynitride with 40% N", "nominal_atomic_percent": {"Mg": 13.33, "N": 23.33, "O": 35.0, "Si": 28.33}, "how_its_cells_were_made": "The learned potential PET-MAD-S 1.6 cooled 6 melts of about 101 atoms (starting temperature 3700 to 4200 K) at 82 to 92 K/ps, with its pressure corrected to DFT's, to 45% of their starting temperature, and then to 300 K in a few ps. VASP, in r²SCAN+rVV10 without spin, then relaxed each glass's atoms and volume at 0 K. Springs kept the hot anions from pairing. So fast a quench leaves more disorder than a real glass has, and the composition may really crystallise or unmix.", "cell": "Number 6 of 6. One cell's values scatter about the glass's.", "atoms_in_the_cell": {"Mg": 13, "N": 24, "O": 35, "Si": 29}, "structure": {"method": "A learned potential's quench, last relaxed in r²SCAN+rVV10 by our DFT code.", "cubic_cell_side_angstrom": 10.628, "positions_angstrom": {"Mg": [[9.53, 2.75, 9.85], [4.52, 5.55, 4.21], [3.11, 9.37, 8.29], [9.21, 4.35, 5.53], [4.37, 1.4, 7.99], [3.69, 6.1, 7.67], [10.11, 1.31, 7.09], [7.7, 4.36, 2.37], [9.09, 9.85, 4.47], [1.37, 0.16, 2.92], [1.44, 4.59, 4.66], [2.35, 2.92, 1.85], [2.2, 7.82, 5.05]], "N": [[7.7, 6.53, 0.66], [2.58, 6.23, 3.92], [2.42, 7.72, 1.53], [8.33, 2.49, 3.2], [9.75, 5.41, 3.66], [3.57, 8.01, 6.71], [9.22, 1.26, 0.65], [5.0, 4.9, 6.29], [0.51, 3.17, 2.99], [0.56, 2.67, 8.44], [6.5, 5.88, 3.11], [4.87, 6.89, 1.08], [6.82, 2.94, 1.04], [9.08, 6.52, 9.18], [6.9, 8.57, 1.61], [3.39, 3.74, 4.45], [6.96, 8.42, 9.34], [4.49, 9.56, 2.15], [4.87, 10.05, 5.0], [3.27, 1.18, 3.33], [8.36, 7.92, 4.18], [6.94, 0.58, 2.39], [9.44, 4.39, 0.89], [2.68, 4.3, 7.33]], "O": [[9.13, 9.19, 0.09], [1.92, 2.0, 0.2], [4.12, 8.89, 10.15], [7.79, 4.23, 9.56], [7.53, 0.38, 4.95], [0.53, 7.59, 10.43], [0.11, 7.65, 5.24], [2.6, 0.71, 8.52], [7.58, 5.64, 5.51], [3.95, 2.1, 6.16], [10.53, 7.88, 2.56], [3.29, 4.91, 1.44], [6.41, 9.08, 6.57], [6.7, 6.2, 7.84], [0.79, 5.38, 8.89], [9.8, 2.41, 5.4], [8.54, 1.7, 8.25], [10.26, 0.55, 3.6], [7.42, 3.65, 6.89], [6.04, 10.54, 0.06], [0.68, 9.88, 1.2], [4.95, 10.2, 8.28], [0.27, 0.27, 9.49], [5.2, 4.54, 10.26], [0.26, 4.66, 6.4], [5.61, 7.35, 4.93], [0.99, 5.56, 1.72], [6.01, 2.53, 8.9], [0.51, 7.9, 7.85], [6.27, 1.21, 6.87], [5.7, 2.21, 4.26], [8.66, 7.88, 7.05], [2.4, 9.43, 3.94], [3.39, 6.25, 9.56], [10.08, 9.97, 6.31]], "Si": [[8.61, 5.4, 10.45], [4.14, 5.63, 0.16], [6.42, 6.9, 1.75], [6.06, 10.03, 1.63], [7.17, 2.26, 7.73], [9.98, 2.16, 3.79], [4.96, 8.5, 5.92], [6.57, 5.07, 6.68], [10.14, 8.39, 6.64], [6.25, 10.54, 5.89], [10.06, 10.53, 0.21], [0.13, 6.82, 9.07], [3.8, 10.19, 3.62], [7.84, 8.23, 0.23], [9.81, 7.1, 3.84], [7.9, 1.76, 1.53], [0.83, 8.2, 1.26], [7.8, 7.31, 8.3], [7.05, 1.49, 3.79], [2.39, 6.14, 2.29], [3.93, 8.31, 1.08], [4.03, 2.19, 4.43], [7.12, 6.82, 4.4], [3.71, 3.8, 6.17], [10.44, 4.6, 2.27], [1.46, 1.5, 9.37], [6.42, 3.52, 10.2], [1.06, 4.18, 7.76], [5.6, 9.48, 9.52]]}}, "density": {"method": "The volume that VASP's r²SCAN+rVV10 gave after the learned potential's quench.", "known_error": "It was 4% from the measured density (root mean square) in 45 oxide glasses and dense films.", "g_per_cm3": 2.8}, "thermal_conductivity": {"method": "Calculated by the harmonic theory of Allen and Feldman, in r²SCAN+rVV10 without spin, by our plane-wave PAW DFT code. That relaxed the cell's atoms again at its volume, to 0.003 eV/Å, and found its force constants by perturbation theory, at 500 eV and Γ. They were interpolated to 4×4×4 wavevectors, with the long-ranged forces of the Born charges. A mode's diffusivity sums its couplings to the others by the heat flux, and we gave that sum's delta function a Gaussian's standard deviation of 1.5 meV, which is four spacings of the lower half of the modes. The modes have Bose–Einstein statistics, and the structure is frozen at every temperature. Anharmonicity, the long free paths of sound waves, any electrons' heat and a film's interfaces are left out.", "known_error": "It usually reads low, and it failed its check on films. For about 55 bulk oxide glasses at room temperature, it gave a median 0.8 of the measured value, and 0.65 to 1.1 for eight in ten. About a quarter of those were measured as diffusivities, which we multiplied by our own heat capacities. For 19 oxide and nitride films the median was 0.8 too, but that range was 0.5 to 1.6, and it predicted the changes between one laboratory's films no better than assuming none. In–Zn and In–Ga–Zn oxides read 0.45 to 0.75, and no oxide of Hf or Zr could be checked. Other temperatures are nearly unchecked, and the cold values can be much lower still, as Si₃N₄'s was at 100 K.", "at_300_k_w_per_m_k": 1.18, "along_x_y_and_z_at_300_k_w_per_m_k": [1.13, 1.2, 1.21], "by_temperature_w_per_m_k": {"100 K": 0.504, "150 K": 0.765, "200 K": 0.95, "250 K": 1.08, "300 K": 1.18, "400 K": 1.31, "500 K": 1.39, "600 K": 1.43}}, "dielectric_response": {"method": "Perturbation theory in r²SCAN+rVV10 by our DFT code, on a shifted 2×2×2 mesh, with the ions' part from the harmonic modes at Γ. One soft mode can dominate that part in a cell.", "known_error": "These weren't themselves checked against measurements. In 356 oxide cells both constants were a median 2% above those of a method in VASP, whose static constant erred by about 25% against measured oxides. That one was 1.6 to 1.8 times too high for five of nine films with much La or Zr, and only 0.4 to 0.6 of the four highest measured constants, those of Nb₂O₅, SrTa₂O₆, LaLuO₃ and a bismuth borate.", "electronic_dielectric_constant": 3.08, "static_dielectric_constant": 7.73, "mean_born_charges_e": {"Mg": 2.07, "N": -2.2, "O": -1.87, "Si": 3.15}}, "run_times": ["r²SCAN+rVV10 relaxation, perturbation theory with a field and Allen–Feldman sums in our DFT code (101 atoms): 379 s on 16 vCPUs (AMD EPYC)."]}